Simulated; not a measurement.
{"formula": "Y2IrAl", "space_group": "P2_1/m", "property": "optical response and colour of a metal", "method": {"name": "r²SCAN", "program": "dft", "known_error": "In our tests on 21 metals, its reflectance near 633 nm missed the measured one by 4 percentage points in the median, but by 19 to 28 in copper, TiN and AuAl₂, and in an earlier test by 38 in VN."}, "notes": ["The spectrum is that of independent particles, without local fields or spin–orbit coupling. The free electrons' damping isn't calculated, but taken as 0.1 eV. The transitions between bands are smeared by 0.1 eV, and their lifetimes, which would smooth peaks and dips, are left out.", "A reflectance is a flat surface's at normal incidence, and the colour is that of its mirror reflection in daylight. They and ε are means over polarisations. The film is free-standing and has that mean ε, and the sunlight is AM1.5G. The sphere is far smaller than the wavelength, and a value for a range is a mean over photon energy.", "The lowest plasmon is taken as the first energy at which ε₁ rises through zero with an ε₂ under 2, or under 5 if that zero is sharp. The strongest peak of energy loss can lie far higher. Over 8 eV ε₁ often grazes zero, so the plasmon can be many eV wide, and another zero could have counted. Its energy hasn't been tested against measurement."], "values": {"unscreened_plasma_energy_of_free_electrons_eV": 3.11, "least_unscreened_plasma_energy_over_polarisations_eV": 2.49, "polarisation_of_plasmon_and_onset": "in the direction in which the crystal conducts best", "lowest_plasmon_eV": 13.99, "interband_onset_eV": null, "reflectance_percent": {"450 nm": 42, "550 nm": 50, "633 nm": 59, "650 nm": 60}, "permittivity_at_633_nm": {"ε1": -7.5, "ε2": 13}, "interband_ε2": {"0.5 eV": 70, "0.75 eV": 57, "1 eV": 43, "1.25 eV": 31, "1.5 eV": 25, "2 eV": 13, "3 eV": 9.7, "5 eV": 6.0}, "plasmonic_quality_−ε1/ε2_at_633_nm": 0.56, "colour_CIELAB": {"L*": 77, "a*": 4, "b*": 9, "C*": 10}, "sunlight_absorbed_by_an_opaque_piece_percent": 41, "daylight_through_a_10_nm_film_percent": 37, "width_of_hyperbolic_range_eV": 0.0, "absorption_of_a_small_sphere_in_water_um2_per_um3": {"400 to 700 nm": 22, "700 to 1350 nm": 5.3}, "mean_interband_ε2_from_800_to_2500_nm": 44}, "structure": {"cell": {"a": 6.08, "b": 3.834, "c": 8.545, "beta": 109.44}, "sites": [["Y", "2e", 0.1932, 0.25, 0.4046], ["Y", "2e", 0.7382, 0.25, 0.9472], ["Ir", "2e", 0.1248, 0.25, 0.7884], ["Al", "2e", 0.6482, 0.25, 0.284]], "relaxed_in": "r²SCAN", "starting_structure": "a calculated one from the Alexandria database"}, "ground_state": {"method": "r²SCAN", "program": "dft", "energy_above_hull_meV_per_atom": 85, "magnetic_order": "none"}, "notes_on_the_results": {"notes": ["The free electrons' plasma energy is 3.11 eV (4.0 along b, 2.6 nearly perpendicular to the ab plane and 2.5 at 5° from a). The plasmon is given for light polarised in the direction in which the crystal conducts best. That polarisation's ε₁ first rises through zero at 6.18 eV, but with an ε₂ of 4.9 that is too damped to count as a plasmon. With such a loss a zero counts only if its width is under a fifth of its energy, and this one's width is 4.04 eV. The lowest zero that is sharp, or has little loss, is the plasmon at 13.99 eV.", "For light polarised in the direction in which the crystal conducts best, the ε₂ of the transitions between bands is already over 1 at 0.3 eV, the lowest energy that is looked at, so no onset is given. A clear window, in which it stays under 1 just above the plasmon, is looked for only where the plasmon lies under 5 eV.", "At 633 nm, by axis, ε is −13 + 18i along b, −6.7 + 12i along c and −2.8 + 9.6i perpendicular to the bc plane. Depending on the polarisation, the reflectance runs from 49 to 69%, a contrast of 20 points.", "The absorption of a small sphere of it in water has no strong, clear peak between 0.5 and 5 eV, but rises to 80 μm² per μm³ by 5 eV. The sphere's plasmon needs ε₁ near −3.5 and a small ε₂.", "From 2.18 eV to 4.69 eV, ε₁ is negative for one polarisation and positive for another, and that is the widest of several such stretches. But to count as hyperbolic it has to be larger in size than ε₂ in both, and no such range is 0.05 eV wide. Within that stretch it comes nearest at 2.96 eV, where ε is −5.7 + 10i along b and 4.7 + 11i at 51° from c."]}, "run_times": {"this_property": ["r²SCAN single point with independent-particle optics (8 atoms, 320 k-points, 127 bands, k·p interpolation between the k-points): 4.0 min on 4 vCPUs (Intel Xeon)."]}}